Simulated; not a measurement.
{"material": "ZrO2 with La on 3.12% of the cation sites, Y on 3.12% of the cation sites and compensating vacancies on 1.56% of the O sites, stress-free", "series": ["ZrO2 with 1 La on cation sites, 1 X on cation sites and 1 anion vacancy, in a cell of 32 formula units, stress-free: the element X changes", "Fluorite oxides with 1 La on cation sites, 1 Y on cation sites and 1 anion vacancy, in a cell of 32 formula units, stress-free: the host changes", "ZrO2 with n La on cation sites, n Y on cation sites and n anion vacancies, in a cell of 32 formula units, stress-free: the number n changes"], "method": "Plane-wave PAW DFT in our DFT code, with static nuclei, in a neutral periodic cell of 32 formula units, Zr30LaYO63. Structures were searched with the learned potential PET-MAD, which also proposed the steps, and relaxed on r²SCAN+rVV10's forces at the k-point (¼, ¼, ¼). Values in r²SCAN, PBEsol and LDA are each relaxed again in that functional, on its own lattice, and HSE06's are single points on the r²SCAN+rVV10 structures. Energies, gaps and charges are taken on four k-points that include Γ, after a search for lower electronic states, which also tries spin in the main method, and in the others if the gap is narrow. A gap is between the last filled and the first empty level there, a defect's included. The smooth cutoff is centred at 570 eV, or 510 eV in HSE06. The cell's edges are free and its angles held. The polar phase's long axis is a, its polar and spacer layers alternate along b, and its polar axis is c. Space groups are those of the pure oxides. The starting state was tested for a plateau by relaxing its atoms further, towards 0.001 eV/Å, and then its cell if they moved, and any fall of over 0.5 meV per formula unit was kept. The reversed states and any minimum on a route weren't tested so. The cations are in one fixed quasi-random arrangement. Coordinations are Hoppe's effective ones, with their weighted bond lengths. The dopants' and vacancies' sites aren't searched again in the reversed state, so it can differ in energy. Uniform reversal is a climbing elastic band on which the rows of anions along c are held in step, as is the ions' net shift along a and b. The atoms are otherwise free. A barrier is its top over the starting state. That top wasn't tested for a second unstable direction, so a lower way may lie beside it. The polarisation is half the charge that a reversal moves along c, by Berry phases. Those phases, and the images' and the reversed state's energies, are at (¼, ¼, ¼). The steepest slope is the field along c at which the band's own path would run downhill throughout. Nothing is relaxed in a field, so it only estimates the intrinsic coercive field. Real films switch by nuclei and moving walls, at lower fields. The free path holds no atoms, and its barrier depends on the cell's size. It was searched with PET-MAD, on which its way between the saddles rests. The other methods have only the saddle that is highest in the main one.", "known_errors": ["The checks against measurements give mean differences, for r²SCAN+rVV10 unless another method is named. Our marks were set beforehand. A value's is in brackets, and changes between compositions or stresses have to be within 50% of their size, with 80% going the right way.", "The polarisation by the tetragonal route, against spontaneous ones inferred from Y-doped HfO2 films: 12% off on 3 values (mark 20%). This met our marks.", "That polarisation, against √3 times the remanent one of (111) HfO2 films with Ce, Y or Zr: 2.1 times as large on 5 values (mark 20%); the changes are 46% off; 2 of 2 go the right way. This missed our marks. A remanent value counts only the part of a film that is polar and switches.", "The steepest slope of a uniform reversal's energy against its polarisation, on the route where it's least, against the coercive fields along c of (111) HfO2 films with Ce, Y or Zr: 7.7 times as large on 5 values (mark 50%). This missed our marks. Films switch by nuclei and moving walls.", "Barriers have no measured values. Other dopants weren't checked, nor the effects of vacancies or strain.", "VASP's r²SCAN+rVV10 differs by 4% on 22 barriers (of 74 meV per formula unit on average).", "In undoped crystals, on 24 barriers (of 106 meV per formula unit on average), the differences from the RPA are 5% for r²SCAN+rVV10, 7% for r²SCAN, 5% for PBEsol, 9% for LDA and 12% for HSE06.", "The free path is searched twice, the second time harder, and the lower sound one is kept. ", "Our DFT code warns that the Berry phases' mesh is coarse, but 2×2×4 k-points changed 15 polarisations by 0.3% at most.", "Another quasi-random arrangement of the dopants changed 48 uniform barriers by 11% on average, and 37 meV per formula unit at most."], "doubts": ["Some of these results are doubtful; see the notes after them."], "starting_state": {"r²SCAN+rVV10": {"a_b_c_A": [5.287, 5.077, 5.115], "volume_per_cation_site_A3": 34.33, "by_element": {"La": {"coordination": 6.4, "bond_A": 2.401, "bader_charge_e": 2.12}, "Zr": {"coordination": 6.6, "bond_A": 2.144, "bader_charge_e": 2.69}, "Y": {"coordination": 6.8, "bond_A": 2.27, "bader_charge_e": 2.25}, "O": {"coordination": 3.4, "bond_A": 2.149, "bader_charge_e": -1.35}}, "mean_anion_shifts_from_fluorite_A": {"tetragonal_along_a": 0.349, "polar_along_c": 0.279, "antipolar_along_c": 0.275}}, "gap_eV": {"r²SCAN+rVV10": 3.81, "HSE06": 4.86}}, "uniform_reversal": {"by the tetragonal structure": {"motion": "The threefold oxygens go back through their fluorite sites, and the same layers end polar.", "barrier_meV_per_formula_unit": {"r²SCAN+rVV10": 37.6, "r²SCAN": 35.8, "PBEsol": 34.6, "HSE06": 33.5}, "polarisation_uC_per_cm2": {"r²SCAN+rVV10": 47.4, "r²SCAN": 45.6, "PBEsol": 48.1, "LDA": 49.5}, "steepest_slope_as_a_field_there_and_back_MV_per_cm": {"r²SCAN+rVV10": [8.3, 5.0], "r²SCAN": [7.9, 4.1], "PBEsol": [8.2, 5.0], "LDA": [9.1, 7.2]}, "reversed_state's_energy_meV_per_formula_unit": {"r²SCAN+rVV10": 27.1, "r²SCAN": 25.1, "PBEsol": 23.4, "LDA": 24.9}, "r²SCAN+rVV10": {"tetragonal_minimum": "yes", "anions'_mean_travel_against_the_cations_A": 0.524, "effective_charge_of_an_anion_over_that_travel_e": -1.97, "images": {"charge_switched_uC_per_cm2": [0.0, 6.6, 13.1, 19.4, 25.1, 36.9, 47.2, 57.6, 67.1, 76.5, 82.3, 88.5, 94.9], "energy_meV_per_formula_unit": [0.0, 5.6, 16.8, 25.0, 27.4, 19.3, 11.9, 19.1, 31.8, 37.5, 35.6, 30.5, 27.1], "largest_force_left_eV_per_A": 0.06}}, "top": {"r²SCAN+rVV10": {"a_b_c_A": [5.259, 5.113, 5.127], "volume_per_cation_site_A3": 34.47, "by_element": {"La": {"coordination": 6.6, "bond_A": 2.375, "bader_charge_e": 2.13}, "Zr": {"coordination": 6.4, "bond_A": 2.139, "bader_charge_e": 2.69}, "Y": {"coordination": 6.9, "bond_A": 2.27, "bader_charge_e": 2.25}, "O": {"coordination": 3.3, "bond_A": 2.147, "bader_charge_e": -1.35}}, "mean_anion_shifts_from_fluorite_A": {"tetragonal_along_a": 0.3, "polar_along_c": -0.138, "antipolar_along_c": -0.115}}, "gap_eV": {"r²SCAN+rVV10": 3.98, "HSE06": 5.06}}}, "with the layers changing roles": {"motion": "The spacer layers turn polar as the polar ones turn into spacers. Halfway is the Pbcn structure, or the tetragonal one where the antipolar shift vanishes.", "barrier_meV_per_formula_unit": {"r²SCAN+rVV10": 39.0, "r²SCAN": 37.1, "PBEsol": 36.9, "HSE06": 35.9}, "polarisation_uC_per_cm2": {"r²SCAN+rVV10": 47.4, "r²SCAN": 45.4, "PBEsol": 48.0, "LDA": 49.9}, "steepest_slope_as_a_field_there_and_back_MV_per_cm": {"r²SCAN+rVV10": [8.1, 6.8], "r²SCAN": [7.6, 6.8], "PBEsol": [7.7, 6.5], "LDA": [8.2, 5.8]}, "reversed_state's_energy_meV_per_formula_unit": {"r²SCAN+rVV10": 18.4, "r²SCAN": 16.2, "PBEsol": 17.5, "LDA": 19.9}, "antipolar_shift_near_halfway_A": {"r²SCAN+rVV10": 0.04, "r²SCAN": 0.04, "PBEsol": 0.03, "LDA": 0.04}, "r²SCAN+rVV10": {"anions'_mean_travel_against_the_cations_A": 0.525, "effective_charge_of_an_anion_over_that_travel_e": -1.97, "images": {"charge_switched_uC_per_cm2": [0.0, 2.1, 5.3, 9.1, 14.5, 21.2, 28.2, 36.0, 44.1, 55.7, 64.0, 72.6, 78.0, 83.8, 89.4, 94.8], "energy_meV_per_formula_unit": [0.0, 0.7, 3.6, 9.0, 18.3, 26.9, 30.2, 27.9, 23.3, 24.9, 33.5, 38.9, 36.9, 30.0, 22.1, 18.4], "largest_force_left_eV_per_A": 0.03}}, "top": {"r²SCAN+rVV10": {"a_b_c_A": [5.252, 5.116, 5.126], "volume_per_cation_site_A3": 34.43, "by_element": {"La": {"coordination": 6.5, "bond_A": 2.382, "bader_charge_e": 2.13}, "Zr": {"coordination": 6.3, "bond_A": 2.138, "bader_charge_e": 2.69}, "Y": {"coordination": 7.0, "bond_A": 2.279, "bader_charge_e": 2.25}, "O": {"coordination": 3.2, "bond_A": 2.145, "bader_charge_e": -1.35}}, "mean_anion_shifts_from_fluorite_A": {"tetragonal_along_a": 0.297, "polar_along_c": -0.113, "antipolar_along_c": 0.114}}, "gap_eV": {"r²SCAN+rVV10": 4.0, "HSE06": 5.08}}}, "across the cation planes": {"motion": "The threefold oxygens go on through a plane of cations, by the Pbcm structure. That moves charge the opposite way to the other two routes.", "barrier_meV_per_formula_unit": {"r²SCAN+rVV10": 123.8, "r²SCAN": 134.7, "PBEsol": 127.5, "LDA": 125.5, "HSE06": 153.5}, "polarisation_uC_per_cm2": {"r²SCAN+rVV10": 65.3, "r²SCAN": 66.7, "PBEsol": 65.4, "LDA": 65.4}, "steepest_slope_as_a_field_there_and_back_MV_per_cm": {"r²SCAN+rVV10": [14.0, 14.4], "r²SCAN": [14.9, 15.0], "PBEsol": [14.8, 15.1], "LDA": [14.9, 15.4]}, "reversed_state's_energy_meV_per_formula_unit": {"r²SCAN+rVV10": -3.1, "r²SCAN": -3.3, "PBEsol": -2.8, "LDA": -2.6}, "r²SCAN+rVV10": {"anions'_mean_travel_against_the_cations_A": 0.702, "effective_charge_of_an_anion_over_that_travel_e": -2.02, "images": {"charge_switched_uC_per_cm2": [0.0, 8.0, 18.3, 31.6, 47.4, 65.0, 83.3, 99.6, 112.4, 122.5, 130.6], "energy_meV_per_formula_unit": [0.0, 6.9, 30.9, 70.6, 108.0, 123.6, 106.5, 69.6, 32.0, 4.3, -3.1], "largest_force_left_eV_per_A": 0.04}}, "top": {"r²SCAN+rVV10": {"a_b_c_A": [5.318, 5.024, 5.029], "volume_per_cation_site_A3": 33.59, "by_element": {"La": {"coordination": 6.3, "bond_A": 2.422, "bader_charge_e": 2.12}, "Zr": {"coordination": 6.1, "bond_A": 2.126, "bader_charge_e": 2.67}, "Y": {"coordination": 6.5, "bond_A": 2.276, "bader_charge_e": 2.24}, "O": {"coordination": 3.0, "bond_A": 2.12, "bader_charge_e": -1.34}}, "mean_anion_shifts_from_fluorite_A": {"tetragonal_along_a": 0.353, "polar_along_c": 0.617, "antipolar_along_c": 0.618}}, "gap_eV": {"r²SCAN+rVV10": 3.8, "HSE06": 4.82}}}}, "easiest_uniform_route": {"r²SCAN+rVV10": "by the tetragonal structure or with the layers changing roles (within 2 meV)", "r²SCAN": "by the tetragonal structure or with the layers changing roles (within 2 meV)", "PBEsol": "by the tetragonal structure", "HSE06": "by the tetragonal structure"}, "lowest_free_path_found": {"search": "PET-MAD relaxed 14 paths, towards 3 reversed states. The one that was kept, by its r²SCAN+rVV10 top, began as the route by the tetragonal structure, taken as a moving front. It has 2 high summits in PET-MAD, of which r²SCAN+rVV10 refined 1.", "barrier_meV_per_formula_unit": {"r²SCAN+rVV10": 32.7, "LDA": 27.0, "HSE06": 28.8}, "r²SCAN+rVV10": {"barrier_eV_per_cell": 1.05, "barrier_over_the_lowest_uniform_one": 0.87, "rows_of_oxygen_at_the_top": {"under a fifth of the way": 0, "on their way": 2, "over four fifths of the way": 6}}, "top": {"r²SCAN+rVV10": {"a_b_c_A": [5.258, 5.112, 5.127], "volume_per_cation_site_A3": 34.45, "by_element": {"La": {"coordination": 6.5, "bond_A": 2.384, "bader_charge_e": 2.13}, "Zr": {"coordination": 6.5, "bond_A": 2.142, "bader_charge_e": 2.69}, "Y": {"coordination": 6.8, "bond_A": 2.267, "bader_charge_e": 2.25}, "O": {"coordination": 3.3, "bond_A": 2.149, "bader_charge_e": -1.35}}, "mean_anion_shifts_from_fluorite_A": {"tetragonal_along_a": 0.317, "polar_along_c": -0.181, "antipolar_along_c": -0.159}}, "gap_eV": {"r²SCAN+rVV10": 4.05, "HSE06": 5.13}}}, "changes": {"from": "ZrO2, stress-free", "the barrier to uniform reversal by the tetragonal structure, in meV per formula unit": {"r²SCAN+rVV10": -4.6, "r²SCAN": -5.0, "PBEsol": -6.9, "HSE06": -7.6, "methods_agree_on_the_sign": "yes"}, "the barrier to uniform reversal with the layers changing roles, in meV per formula unit": "Not compared, as the two cases' bands pass by different structures halfway.", "the barrier to uniform reversal across the cation planes, in meV per formula unit": {"r²SCAN+rVV10": -5.3, "r²SCAN": -7.7, "PBEsol": -7.3, "LDA": -5.2, "HSE06": -10.3, "methods_agree_on_the_sign": "yes"}, "the barrier on the lowest free path found, in meV per formula unit": {"r²SCAN+rVV10": -9.5, "LDA": -11.3, "HSE06": -12.1, "methods_agree_on_the_sign": "yes among these, but there is no value in r²SCAN and PBEsol", "note": "The two paths differ in kind, as only one has its rows in step at its top."}, "the polarisation that reverses by the tetragonal structure, in μC/cm²": {"r²SCAN+rVV10": -6.3, "r²SCAN": -6.1, "PBEsol": -6.4, "LDA": -6.9, "methods_agree_on_the_sign": "yes"}, "the polarisation that reverses across the cation planes, in μC/cm²": {"r²SCAN+rVV10": -1.2, "r²SCAN": -1.1, "PBEsol": -0.8, "LDA": -0.7, "methods_agree_on_the_sign": "yes"}}, "r²SCAN+rVV10_structure_at_the_top_by_the_tetragonal_structure": {"cell_A": [[10.518, 0.0, 0.0], [0.0, 10.225, 0.0], [0.0, 0.0, 10.255]], "fractional_positions": {"La": "0.9923 0.9997 0.0214", "Zr": "0.9950 0.0046 0.5322; 0.0091 0.2403 0.2766; 0.0089 0.2520 0.7747; 0.9893 0.5112 0.0307; 0.9926 0.4932 0.5148; 0.0054 0.7469 0.2827; 0.0237 0.7282 0.7606; 0.2536 0.0006 0.2743; 0.2633 0.0115 0.7794; 0.2393 0.2494 0.0254; 0.2411 0.2495 0.5262; 0.2687 0.5094 0.7828; 0.2370 0.7456 0.0311; 0.2477 0.7499 0.5257; 0.4897 0.0076 0.0306; 0.4868 0.0077 0.5274; 0.5042 0.2445 0.2780; 0.5105 0.2551 0.7766; 0.4887 0.5101 0.0328; 0.4895 0.5043 0.5245; 0.5077 0.7428 0.2853; 0.5171 0.7488 0.7785; 0.7534 0.0062 0.2804; 0.7423 0.0157 0.7634; 0.7364 0.2446 0.0288; 0.7426 0.2535 0.5216; 0.7557 0.5032 0.2766; 0.7651 0.5106 0.7785; 0.7345 0.7426 0.0382; 0.7532 0.7523 0.5290", "Y": "0.2524 0.5038 0.2749", "O": "0.1438 0.1237 0.1517; 0.1015 0.1062 0.3939; 0.1472 0.1112 0.6421; 0.1162 0.1266 0.8860; 0.0794 0.3594 0.1225; 0.1495 0.3540 0.3840; 0.0810 0.3536 0.6218; 0.1757 0.3598 0.8681; 0.1301 0.6186 0.1423; 0.1023 0.6199 0.4035; 0.1537 0.6162 0.6506; 0.1170 0.6128 0.8969; 0.0996 0.8574 0.1485; 0.1668 0.8581 0.3818; 0.0924 0.8556 0.6241; 0.1503 0.8645 0.8783; 0.3908 0.1374 0.1534; 0.3512 0.1311 0.4034; 0.3948 0.1376 0.6545; 0.3595 0.1411 0.9034; 0.3374 0.3961 0.1089; 0.4115 0.3846 0.3808; 0.3322 0.3962 0.6242; 0.4290 0.4080 0.8672; 0.3888 0.6451 0.1487; 0.3636 0.6394 0.4045; 0.4061 0.6380 0.6531; 0.3633 0.6466 0.9009; 0.3316 0.9023 0.1135; 0.4144 0.8945 0.3735; 0.3401 0.8943 0.6262; 0.4247 0.9012 0.8684; 0.6382 0.1087 0.1468; 0.6032 0.1146 0.3961; 0.6396 0.1290 0.6423; 0.6031 0.1212 0.8962; 0.5818 0.3546 0.1252; 0.6606 0.3585 0.3747; 0.5868 0.3688 0.6276; 0.6765 0.3601 0.8717; 0.6340 0.6113 0.1562; 0.6099 0.6150 0.4052; 0.6569 0.6319 0.6567; 0.6141 0.6208 0.9049; 0.5796 0.8541 0.1279; 0.6628 0.8591 0.3844; 0.5985 0.8789 0.6397; 0.6914 0.8697 0.8880; 0.8775 0.1479 0.1571; 0.8544 0.1283 0.4050; 0.8931 0.1334 0.6492; 0.8511 0.1355 0.8907; 0.8262 0.4051 0.1090; 0.9055 0.3859 0.3686; 0.8332 0.3940 0.6217; 0.9271 0.4092 0.8639; 0.8862 0.6363 0.1547; 0.8533 0.6287 0.4019; 0.9049 0.6254 0.6442; 0.8687 0.6606 0.8983; 0.8324 0.8831 0.1401; 0.9084 0.8821 0.3943; 0.8525 0.8815 0.6573"}}, "notes_on_the_results": {"doubts": ["In r²SCAN and PBEsol no saddle was found near the free path's top, so it has no value there."]}, "run_times": ["tighter r²SCAN+rVV10 relaxations of the phases in our DFT code, 12 runs (95 atoms): 54 to 187 s each on 8 vCPUs (AMD EPYC, Intel Xeon).", "one route's r²SCAN+rVV10 relaxations and elastic bands in our DFT code, with starts and steps from PET-MAD, 3 runs (95 atoms): 1,125 to 2,194 s each on 8 vCPUs (AMD EPYC, Intel Xeon).", "a search for paths with PET-MAD, and its r²SCAN+rVV10 saddles in our DFT code, 2 runs (95 atoms): 1,494 to 1,656 s each on 16 vCPUs (AMD EPYC, Intel Xeon).", "r²SCAN+rVV10 single points in our DFT code, with a search for lower electronic states and Bader charges (95 atoms): 3,628 s on 8 vCPUs (Intel Xeon).", "the phases, bands and saddle relaxed again in r²SCAN, in our DFT code, with steps from PET-MAD (95 atoms): 2,668 s on 8 vCPUs (Intel Xeon).", "tighter r²SCAN relaxations of the phases in our DFT code (95 atoms): 269 s on 8 vCPUs (AMD EPYC).", "r²SCAN single points in our DFT code, with a search for lower electronic states (95 atoms): 658 s on 8 vCPUs (AMD EPYC).", "the phases, bands and saddle relaxed again in PBEsol, in our DFT code, with steps from PET-MAD (95 atoms): 1,755 s on 8 vCPUs (AMD EPYC).", "tighter PBEsol relaxations of the phases in our DFT code (95 atoms): 238 s on 8 vCPUs (AMD EPYC).", "PBEsol single points in our DFT code, with a search for lower electronic states (95 atoms): 296 s on 8 vCPUs (Intel Xeon).", "the phases, bands and saddle relaxed again in LDA, in our DFT code, with steps from PET-MAD (95 atoms): 2,952 s on 8 vCPUs (Intel Xeon).", "tighter LDA relaxations of the phases in our DFT code (95 atoms): 362 s on 8 vCPUs (Intel Xeon).", "LDA single points in our DFT code, with a search for lower electronic states (95 atoms): 152 s on 8 vCPUs (AMD EPYC).", "HSE06 single points in our DFT code, with a search for lower electronic states, 2 runs (95 atoms): 13 to 60 s each on one H100.", "r²SCAN+rVV10 single points in our DFT code, with a search for lower electronic states and Berry phases (95 atoms): 1,327 s on 8 vCPUs (AMD EPYC).", "r²SCAN single points in our DFT code, with a search for lower electronic states and Berry phases (95 atoms): 2,265 s on 8 vCPUs (AMD EPYC).", "PBEsol single points in our DFT code, with a search for lower electronic states and Berry phases (95 atoms): 813 s on 8 vCPUs (AMD EPYC).", "LDA single points in our DFT code, with a search for lower electronic states and Berry phases (95 atoms): 1,204 s on 8 vCPUs (Intel Xeon).", "r²SCAN+rVV10 single points in our DFT code, with a search for lower electronic states, 2 runs (95 atoms): 136 to 137 s each on 8 vCPUs (Intel Xeon)."]}